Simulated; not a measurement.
{"property": "core-level binding energies and their shifts (XPS)", "surface": "amorphous Si₃N₄ with 4.3 NH₂ and 4.3 NH per nm²", "species": "hexyne (3-hexyne), after a reaction on the surface. 1 of its C is bonded to 1 N of the surface; 1 of its C is bonded to 1 Si of the surface. It has gone into one of the slab's bonds. Within the slab 1 Si–N bond opened.", "structure_from": "r²SCAN+rVV10 in our DFT code relaxed it, after a search with a learned potential. That search was for the whole adsorbate and met this product on the way, so other products may lie lower, and the barrier to it wasn't calculated. In that functional it lies at -1.66 eV from the clean slab and the free adsorbate.", "slab": "The slab was cut from a glass that learned NEP potentials quenched from the melt, and that r²SCAN+rVV10 relaxed to zero stress. Its lower part is held, and the cut bonds there are capped with H. The learned PET-MAD-S 1.6 annealed both the glass and the slab's top, and r²SCAN+rVV10 then chose among several forms. Here its cell has 31 Si, 46 N, 38 H and 6 C in all, on 1.16 nm², which makes 0.86 of the added species per nm². This is one patch of 1.2 nm² of one glass, whose sites differ from each other and from other patches'. Its top has tetrahedra that share an edge, which may be unusually reactive. The clean face is metastable, as a rearranged form of a slab of 105 atoms lies about 2.9 eV lower in r²SCAN+rVV10.", "definition": "A binding energy is the energy that takes one electron out of that atom's core shell, with the other electrons relaxed and the nuclei held, as in the main line of an X-ray photoelectron spectrum (XPS). It counts from the clean face's vacuum level, with the substrate's own lines held where they are on the clean face, as spectra are aligned in practice. A measured spectrum counts from the sample's Fermi level, and so lies several eV lower, so it's the distances between the lines here, the substrate's included, that compare with one. A shift is this line less the other, so that a positive one is a higher binding energy. Its initial-state part is the change in the depth of the shell's Kohn–Sham level without a hole, and its final-state part is the rest, which is negative where the hole is better screened. Satellites, multiplets and vibrations are left out.", "method": "Plane-wave PAW DFT in VASP 6.6.1, in r²SCAN, HSE06 and PBEsol, all on that one structure, with a cutoff of 450 eV, real-space projectors, Gaussian smearing of 0.05 eV, the Γ point, and the Coulomb kernel cut off across the vacuum. The PAW files are Si_GW, N_GW, H and C. Each energy is the difference of two self-consistent total energies, with and without the hole (ΔSCF). The hole is spherical and has no spin, and the rest of the core is frozen. The runs have no spin. The electron leaves the slab. Our own classical correction turns the thin slab, with a hole in every cell, into a thick solid with one hole. It treats the hole as a charge in a layered dielectric (after Komsa and Pasquarello, Phys. Rev. Lett. 110, 095505, 2013), whose permittivity is the slab's own answer to a field in r²SCAN. With a hole the bands' fillings are held, with few or no empty bands, so VASP's warnings of too few bands and of their order are expected. The energy is minimised until a step gains under 3 meV, or for at most 16 steps (twice, if those still gain over 30), in PBEsol from the ground state's orbitals, and then in each other functional from the last one's. That aims at the state which grows out of the ground state, though where the hole pulls an empty level down, electrons can drift into it. Charges are Bader's, from critic2, and count the hole's own. They're only a rough guide to a shift, since a hole makes its atom's basin swell, and the border between two atoms of one element moves easily. So a species' gain of Bader electrons overstates what the hole draws from the slab, most of all where its atom is bonded to the surface. A bond here is a distance within about 0.4 Å of the sum of two covalent radii.", "scale": "The calculation gives only differences, so each functional is made to match one measured line of each element, which no shift depends on: C 1s at 290.84 eV in CH4 gas (as given by Wang and Chong, 2025); Si 2p3/2 at 107.1 eV in SiH4 gas (our estimate from the 107.3 eV that Ozaki et al., 2016 give for Si 2p, which we take for the doublet's centre); N 1s at 405.52 eV in NH3 gas (as given by Jana and Herbert, 2023).", "known_errors": "Our lab check was on OH, water and small molecules on oxides, half of them on TiO₂. r²SCAN missed 14 measured shifts between two lines of one element in one sample by 0.30 eV on average, or 11% of their mean size (HSE06 by 0.31 eV and PBEsol by 0.29 eV), and by 1.1 at most, and had the right sign in 14 of the 14 of 0.2 eV or more. It missed 4 distances between lines of unlike elements by 0.34 eV on average, or 0.16% (HSE06 by 0.26 eV and PBEsol by 0.53 eV), and by 0.5 at most. That met our own marks. It had no case like this one, with such a species on this sort of substrate, so these values' errors may be larger. On the molecules by which we chose the PAW files, r²SCAN's shifts differed on average from those of all-electron PySCF, whose whole core relaxes, by 0.05 eV for C (1%; 10 molecules; 0.03 eV in the final-state part alone), 0.18 eV for Si (7%; 6 molecules; 0.11 eV in the final-state part alone) and 0.04 eV for N (1%; 8 molecules; 0.02 eV in the final-state part alone). In tests on a few insulators and semiconductors, a line moved by 0.03 eV on average and 0.16 at most with the holes twice as far apart, at the same coverage (21 holes, in PBEsol); by 0.03 eV on average and 0.10 at most with a thicker slab (9 holes, in PBEsol); by 0.01 eV on average and 0.08 at most with a finer k-mesh (15 holes, in PBEsol); by 0.03 eV on average and 0.13 at most with a cutoff of 600 eV and exact projectors (9 holes, in r²SCAN). Between our thin slabs of one compound, the distance of the substrate's own lines from each other varies by up to about 0.4 eV (0.7 in SrTiO₃). No shift of a surface species from a free molecule was checked against measurements, and such a one also has the error of the face's vacuum level. The lines are for this coverage, and include the field of the species in the other cells. In three PBEsol tests outside metals, a quarter of the coverage moved a line by 0.14 to 0.37 eV, or 14 to 27% of the species' change to the vacuum level. A line also depends on its structure: bonds 0.02 Å shorter moved one molecule's Hf 4f by 0.22 eV.", "substrate": {"about": "Its own lines are of a hole on one atom near the clean slab's middle, which is only 5 Å under its outermost atoms, moved by their initial-state shifts to the mean of that element's atoms there.", "binding_energy_eV": {"Si 2p3/2": {"r²SCAN": 105.23, "HSE06": 105.27, "PBEsol": 105.11}, "N 1s": {"r²SCAN": 401.02, "HSE06": 401.07, "PBEsol": 401.17}}, "standard_deviation_of_those_atoms'_levels_in_r²SCAN_eV": {"Si": 0.29, "N": 0.36}, "electronic_permittivity_in_the_slab's_middle_in_r²SCAN": 4.1, "change_of_the_vacuum_level_from_the_clean_face's_in_r²SCAN_eV": 0.08}, "lines": [{"line": "C 1s", "atom": "C1", "which_is": "C in C6H10, bonded to 2 C, and to Si of the surface", "atoms_like_it_with_itself": 1, "bond_lengths_ang": {"C": [1.35, 1.51], "surface Si": [1.85]}, "height_over_the_clean_face's_outermost_heavy_atom_ang": -0.1, "binding_energy_eV": {"r²SCAN": 286.96, "HSE06": 287.04, "PBEsol": 287.15}, "shifts": [{"from": "free hexyne's C bonded to 2 C", "eV": {"r²SCAN": -2.85, "HSE06": -2.86, "PBEsol": -2.77}, "initial-state_part_in_r²SCAN_eV": -0.98, "final-state_part_in_r²SCAN_eV": -1.87}], "in_r²SCAN": {"bader_charge_without_and_with_the_hole_e": [-0.59, -1.51], "species'_gain_of_bader_electrons_with_the_hole": 0.42, "correction_for_the_hole's_images_already_included_eV": 2.57}}, {"line": "C 1s", "atom": "C2", "which_is": "C in C6H10, bonded to 2 C, and to N of the surface", "atoms_like_it_with_itself": 1, "bond_lengths_ang": {"C": [1.35, 1.51], "surface N": [1.38]}, "height_over_the_clean_face's_outermost_heavy_atom_ang": 0.3, "binding_energy_eV": {"r²SCAN": 289.19, "HSE06": 289.32, "PBEsol": 289.23}, "shifts": [{"from": "free hexyne's C bonded to 2 C", "eV": {"r²SCAN": -0.61, "HSE06": -0.58, "PBEsol": -0.7}, "initial-state_part_in_r²SCAN_eV": 0.96, "final-state_part_in_r²SCAN_eV": -1.57}], "in_r²SCAN": {"bader_charge_without_and_with_the_hole_e": [0.27, -0.79], "species'_gain_of_bader_electrons_with_the_hole": 0.87, "correction_for_the_hole's_images_already_included_eV": 2.58}}, {"line": "C 1s", "atom": "C3", "which_is": "C in C6H10, bonded to 3 H and C", "atoms_like_it_with_itself": 2, "bond_lengths_ang": {"H": [1.09, 1.09, 1.09], "C": [1.53]}, "height_over_the_clean_face's_outermost_heavy_atom_ang": 0.8, "binding_energy_eV": {"r²SCAN": 288.93, "HSE06": 288.97, "PBEsol": 288.92}, "shifts": [{"from": "free hexyne's C bonded to 3 H and C", "eV": {"r²SCAN": -1.65, "HSE06": -1.64, "PBEsol": -1.69}, "initial-state_part_in_r²SCAN_eV": -0.42, "final-state_part_in_r²SCAN_eV": -1.23}], "in_r²SCAN": {"bader_charge_without_and_with_the_hole_e": [-0.02, -1.09], "species'_gain_of_bader_electrons_with_the_hole": 0.15, "range_of_the_like_atoms'_initial-state_shifts_from_this_one_eV": [0.0, 0.23], "correction_for_the_hole's_images_already_included_eV": 2.68}}, {"line": "C 1s", "atom": "C4", "which_is": "C in C6H10, bonded to 2 H and 2 C", "atoms_like_it_with_itself": 2, "bond_lengths_ang": {"H": [1.1, 1.1], "C": [1.51, 1.53]}, "height_over_the_clean_face's_outermost_heavy_atom_ang": 0.8, "binding_energy_eV": {"r²SCAN": 289.03, "HSE06": 289.08, "PBEsol": 289.06}, "shifts": [{"from": "free hexyne's C bonded to 2 H and 2 C", "eV": {"r²SCAN": -2.25, "HSE06": -2.21, "PBEsol": -2.23}, "initial-state_part_in_r²SCAN_eV": -0.83, "final-state_part_in_r²SCAN_eV": -1.42}], "in_r²SCAN": {"bader_charge_without_and_with_the_hole_e": [0.06, -1.06], "species'_gain_of_bader_electrons_with_the_hole": 0.25, "range_of_the_like_atoms'_initial-state_shifts_from_this_one_eV": [0.0, 0.06], "correction_for_the_hole's_images_already_included_eV": 2.68}}, {"line": "Si 2p3/2", "atom": "Si5", "which_is": "surface Si bonded to 3 N, and to C of the species", "atoms_like_it_with_itself": 1, "bond_lengths_ang": {"N": [1.73, 1.76, 1.79], "species C": [1.85]}, "height_over_the_clean_face's_outermost_heavy_atom_ang": -1.8, "binding_energy_eV": {"r²SCAN": 104.83, "HSE06": 104.89, "PBEsol": 104.76}, "shifts": [{"from": "the substrate's own line", "eV": {"r²SCAN": -0.41, "HSE06": -0.38, "PBEsol": -0.35}, "initial-state_part_in_r²SCAN_eV": -0.32, "final-state_part_in_r²SCAN_eV": -0.09}], "in_r²SCAN": {"bader_charge_without_and_with_the_hole_e": [2.98, 2.6], "correction_for_the_hole's_images_already_included_eV": 2.36}}, {"line": "N 1s", "atom": "N6", "which_is": "surface N bonded to H and Si, and to C of the species", "atoms_like_it_with_itself": 1, "bond_lengths_ang": {"H": [1.01], "Si": [1.74], "species C": [1.38]}, "height_over_the_clean_face's_outermost_heavy_atom_ang": -0.5, "binding_energy_eV": {"r²SCAN": 402.15, "HSE06": 402.15, "PBEsol": 402.2}, "shifts": [{"from": "the substrate's own line", "eV": {"r²SCAN": 1.13, "HSE06": 1.07, "PBEsol": 1.04}, "initial-state_part_in_r²SCAN_eV": 0.8, "final-state_part_in_r²SCAN_eV": 0.33}], "in_r²SCAN": {"bader_charge_without_and_with_the_hole_e": [-1.65, -1.41], "correction_for_the_hole's_images_already_included_eV": 2.5}}], "agreement_of_the_functionals": {"shifts_whose_sign_they_agree_on": 6, "shifts_whose_sign_they_disagree_on": 0, "their_mean_span": "0.07 eV, or 5% of the shifts' mean size"}, "clean_face's_top_atoms'_binding_energies_in_r²SCAN_eV": ["N bonded to 2 H and Si, 1.0 Å deep: 402.50", "Si bonded to 4 N, 2.6 Å deep: 105.38", "N bonded to H and 2 Si, 2.2 Å deep: 401.38", "N bonded to 3 Si, 3.2 Å deep: 400.43", "N bonded to 3 Si, 3.0 Å deep: 401.13"], "structure": {"about": "In Å, with z along the outward normal. The atoms with lines are numbered, and the rest of the species and the slab's nearest atoms follow.", "cell_ang": [[10.728, 0.0, 0.0], [0.593, 10.854, 0.0], [0.0, 0.0, 23.0]], "atoms": ["C1 0.00 0.00 0.00", "C2 -1.23 -0.38 0.43", "C3 1.88 -1.50 0.85", "C4 1.23 -0.11 0.88", "Si5 0.28 0.71 -1.69", "N6 -2.30 -0.34 -0.43", "C -2.26 0.29 2.62", "C -1.56 -0.82 1.83", "H -1.61 1.16 2.71", "H -2.52 -0.05 3.62", "H -3.18 0.61 2.12", "H -2.20 -1.70 1.78", "H -0.65 -1.13 2.36", "H 1.96 0.65 0.58", "H 0.98 0.14 1.92", "H 1.20 -2.25 1.26", "H 2.80 -1.53 1.44", "H 2.10 -1.80 -0.18", "H -3.21 -0.51 -0.01", "N -1.13 1.08 -2.63", "Si -2.26 -0.11 -2.16", "N 1.06 2.28 -1.42", "N 1.07 -0.58 -2.63", "H 3.21 0.51 -1.13", "H 0.01 -4.08 -0.06", "H -0.74 -2.70 -0.60", "N -3.91 0.23 -2.43", "H -6.01 -2.06 -0.31", "Si 2.39 2.12 -2.53", "H -6.08 -0.41 -0.23", "N 1.34 1.95 -3.92", "N -1.62 -1.52 -2.93", "Si -0.04 -1.51 -3.61", "Si -0.09 3.64 -1.47", "N 3.30 0.68 -2.13", "N -0.65 -3.70 -0.72", "N -5.61 -1.19 -0.64", "Si 2.74 -0.66 -3.14", "H -0.07 3.24 0.82", "Si -4.90 -1.14 -2.21", "Si -1.57 2.46 -3.71", "N -4.06 -2.61 -2.28"]}, "run_times": ["the ground state of a slab in VASP, in PBEsol and then r²SCAN and then HSE06, with its answer to a field (121 atoms): 734 s on 16 vCPUs (AMD EPYC).", "a core hole of a slab in VASP, in PBEsol and then r²SCAN and then HSE06, 6 runs (121 atoms): 278 to 407 s each on 16 vCPUs (AMD EPYC, Intel Xeon)."]}